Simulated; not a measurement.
{"step": "CH2CO* → CH2* + CO*", "covered_by": "Si*, 24 in the cell, or 15.2 a nm²", "face": "MnP-type RhSi(011)", "about": "Part of a network of reactions for the thermal atomic layer deposition of RhSi on itself. The slab was cut from the crystal at rev-vdW-DF2's lattice (a = 5.570, b = 3.107, c = 6.393 Å), and is 7.0 Å thick, with its lowest 50% of atoms held and Si outermost. In rev-vdW-DF2 it had the lowest surface energy of 38 endings of 9 low-index faces that aren't polar, each in its smallest cell, at chemical potentials midway between those of the film's equilibria with its two neighbouring solids. In rev-vdW-DF2's tests of this slab with Cl, CO and an adatom, a finer k-mesh than the energies' moved an energy of adsorption by up to 0.02 eV (1.2%), and more held layers by 0.05 eV (3.8%), where the percentages are of those energies' mean size. The film is taken to be this form of the crystal, though it may grow in another, or be amorphous.", "method": "Plane-wave PAW DFT in our DFT code. rev-vdW-DF2 made the structures and vibrations, from starts that learned potentials proposed, and r²SCAN+rVV10, optB88-vdW and RPBE are single points on those structures. optB88-vdW is close kin to rev-vdW-DF2, so their agreement shows little. RPBE has no dispersion, so it binds large fragments too weakly, to the slab and to each other. A star marks what is adsorbed. Energies are electronic, with no zero-point energy unless they say so. PET-MAD ran with D3 dispersion. The slab is Rh48Si48, with its lowest 48 atoms held, in a cell of 1.58 nm² by 25 Å, with a dipole correction. Its k-mesh is 2×2 shifted for structures and 2×2 shifted for energies, which are extrapolated from a Gaussian smearing of 0.2 eV. Each energy had a search for lower electronic states. rev-vdW-DF2's also tested for a magnet, and the other methods have spin only where it found one. In a bond or a structure the slab's atoms are marked (s) and the layer's (l), and z is from the slab's highest atom under the layer alone. Atoms count as bonded within 1.22 times the sum of their covalent radii plus 0.1 Å, and hollows of different stacking aren't told apart. Wavenumbers are with the slab held still, so by the reduced mass the stretch of a bond to one of its atoms is too low, by up to about half where that atom is much the lighter. The layer is held still too, so the stretch of a heavy atom's bond to one of its light atoms can be several times too low. The layer serves as the surface. Its atoms stay near their places in the lowest arrangement found in which all touch the slab, and none of the slab's moves by over about 1.8 Å. Each energy is taken against that layer alone. Whatever the equation names is added to the whole layer. Whether such a layer would form, or last at a process's temperature, isn't tested here. Each reactant and product is at its lowest found, in a cell of its own with the whole layer.", "the_layer_alone_in_rev-vdW-DF2": {"copies_by_their_bonds": {"Si to 2 Rh and 1 Si": 8, "Si to 1 Si": 7, "Si to 1 Rh and 1 Si": 5, "Si to 1 Rh and 2 Si": 4}, "contacts_of_bonding_length_between_copies": {"Si–Si": 34}}, "search": "The learned potential PET-MAD began 18 scans and 40 guesses with the bonds half made, and refined the lowest. DFT tried 2 of its lowest paths, and a lower one may exist. Moves between sites are taken to be faster than the step.", "known_errors": ["Against 15 barriers of small molecules on Ru, Rh, Ir and NiAl, derived from measurements (three are those of functionals that match molecular beams, one of them RPBE), the mean absolute error was 0.41 eV (46% of the mean size) in rev-vdW-DF2, 0.50 (55%) in r²SCAN+rVV10, 0.35 (39%) in optB88-vdW and 0.16 (18%) in RPBE. On average rev-vdW-DF2 put the 7 from the gas 0.56 eV (77%) too low, the 5 splittings on the surface 0.29 eV (31%) too low and the 3 recombinations 0.28 eV (22%) too high. In rev-vdW-DF2, 29 differences between them of over 0.2 eV (0.87 on average) were 58% off, and 86% had the right sign. So rev-vdW-DF2 missed our pass mark (0.2 eV and 25%, with differences under 50% off and 85% right in sign). RPBE met it. Trends between faces are barely tested. No measured case had a halogen, a precursor or a large ligand, or was on Mo or a silicide.", "That check is of clean faces. Among spectators only two values were checked, water's binding among O on Ru and CO's barrier to burning among O on Rh (with 0.44 of a layer, against the measured 0.5), and the mean absolute error was 0.18 eV (20% of the mean size) in rev-vdW-DF2, 0.33 (37%) in r²SCAN+rVV10, 0.18 (21%) in optB88-vdW and 0.27 (30%) in RPBE. These are too few for a pass.", "A lower arrangement may exist. A fragment that is no step's reactant has seldom had such a start.", "Of 161 random states and tops on covered faces, a search twice as long from another seed found one lower by over 0.1 eV for 29 (18%), by 1.12 eV at most, and only a higher one for 25. It found one for 1 of the 2 that had none.", "In 14 random cases with no spin in the narrower cells, VASP's r²SCAN+rVV10 gave the saddles' heights over their two ends within 0.008 eV of this program's on average (1.0% of their mean size), and 0.04 eV at worst."], "outcome": "The top is a saddle that was converged on DFT's forces, with a negative curvature along its mode. DFT relaxations from its two sides gave the structures before and after it. Those could stop at 0.05 eV/Å, so either may be a shelf and no true minimum.", "top_above_the_reactants_eV": {"covered": {"rev-vdW-DF2": 1.85, "r²SCAN+rVV10": 1.94, "optB88-vdW": 1.88, "RPBE": 1.72, "range": "0.22 eV, 12% of their mean size (0.09 eV without RPBE)"}, "clean": {"rev-vdW-DF2": 0.93, "r²SCAN+rVV10": 1.11, "optB88-vdW": 0.85, "RPBE": 0.72}}, "top_above_the_free_molecule_eV": {"covered": {"rev-vdW-DF2": -0.07, "r²SCAN+rVV10": -0.21, "optB88-vdW": -0.08, "RPBE": 0.44, "range": "0.65 eV, 325% of their mean size (0.14 eV without RPBE)", "signs": "differ, but only by RPBE's"}, "clean": {"rev-vdW-DF2": -0.77, "r²SCAN+rVV10": -0.84, "optB88-vdW": -0.78, "RPBE": -0.15}}, "top_above_the_products_eV": {"covered": {"rev-vdW-DF2": 1.68, "r²SCAN+rVV10": 1.7, "optB88-vdW": 1.77, "RPBE": 1.23, "range": "0.54 eV, 34% of their mean size (0.09 eV without RPBE)"}, "clean": {"rev-vdW-DF2": 0.71, "r²SCAN+rVV10": 0.76, "optB88-vdW": 0.69, "RPBE": 0.57}}, "reaction_energy_eV": {"covered": {"rev-vdW-DF2": 0.18, "r²SCAN+rVV10": 0.24, "optB88-vdW": 0.11, "RPBE": 0.49, "range": "0.38 eV, 149% of their mean size (0.13 eV without RPBE)", "signs": "agree"}, "clean": {"rev-vdW-DF2": 0.22, "r²SCAN+rVV10": 0.35, "optB88-vdW": 0.16, "RPBE": 0.16}}, "rise_of_the_top_from_the_clean_face_eV": {"rev-vdW-DF2": 0.7, "r²SCAN+rVV10": 0.63, "optB88-vdW": 0.7, "RPBE": 0.58, "range": "0.12 eV, 18% of their mean size (0.07 eV without RPBE)", "signs": "agree"}, "rates": {"about": "By transition-state theory, at kT/h over the highest in free energy of the top and the two sides, with no tunnelling, diffusion or count of equivalent paths. Where two fragments meet, a constant is per site, and is to be multiplied by both coverages. The adsorbate's atoms vibrate harmonically on a rigid slab, with imaginary modes and those under 50 cm⁻¹ raised to that, which understates the entropy of what is loosely bound. They leave out the layer's own vibrations and the entropy of its arrangements.", "°C": [200, 300, 400], "forward": {"rev-vdW-DF2_zero_point_change_to_the_top_eV": -0.09, "rev-vdW-DF2_prefactor_over_the_top_at_300_°C_per_s": "1.9e+13", "log10_rate_constant_per_s": {"rev-vdW-DF2": [-5.6, -2.3, 0.1], "r²SCAN+rVV10": [-6.6, -3.0, -0.5], "optB88-vdW": [-5.9, -2.5, -0.1], "RPBE": [-4.2, -1.1, 1.1], "range": [2.4, 1.9, 1.6], "range_without_RPBE": [1.0, 0.7, 0.6]}}, "backward": {"rev-vdW-DF2_zero_point_change_to_the_top_eV": -0.04, "rev-vdW-DF2_prefactor_over_the_top_at_300_°C_per_s": "1.3e+14", "log10_rate_constant_per_s": {"rev-vdW-DF2": [-3.4, -0.2, 2.0], "r²SCAN+rVV10": [-3.6, -0.4, 1.8], "optB88-vdW": [-4.4, -1.1, 1.3], "RPBE": [1.4, 3.7, 5.3], "range": [5.8, 4.8, 4.0], "range_without_RPBE": [1.0, 0.9, 0.7]}}, "from_the_gas": {"about": "Of an ideal gas that is trapped at every collision, and then either leaves or takes this step, on 15 sites a nm².", "collisions_per_site_and_s_at_10_Pa": [12000.0, 11000.0, 10000.0], "log10_chance_per_collision": {"rev-vdW-DF2": [-3.7, -3.7, -3.7], "r²SCAN+rVV10": [-2.2, -2.4, -2.6], "optB88-vdW": [-3.5, -3.6, -3.6], "RPBE": [-9.1, -8.1, -7.4], "range": [6.9, 5.7, 4.8], "range_without_RPBE": [1.5, 1.3, 1.1]}}}, "in_rev-vdW-DF2": {"apart": {"CH2CO*": "C to 1 Si; O to 1 Si", "CH2*": "C to 2 Si", "CO*": "C to 3 Si; O to 1 Si"}, "along_the_path": {"before": {"eV_against_the_top_on_the_structures_mesh": -1.51, "parting_C1–C4_Å": 1.5, "bonded": "C to 1 Si (×2)"}, "top": {"eV_against_the_top_on_the_structures_mesh": 0.0, "parting_C1–C4_Å": 2.12, "bonded": "C to 1 Si (×2)"}, "after": {"eV_against_the_top_on_the_structures_mesh": -1.05, "parting_C1–C4_Å": 3.59, "bonded": "C to 2 Si"}}, "at_the_top": {"bonds_to_the_slab_Å": {"C1–Si(l)": [1.86], "C4–Si(l)": [1.84]}, "own_bonds_Å": {"C1–H2": 1.1, "C1–H3": 1.1, "C4–O5": 1.17}, "bader_charge_e": -1.44, "bader_charges_e": {"C1": -0.97, "H2": 0.04, "H3": 0.03, "C4": 0.53, "O5": -1.07}, "work_function_eV": {"the_layer_alone": 4.76, "with_it": 4.8}, "wavenumbers_cm-1": "280i 44 150 178 311 340 455 538 576 888 896 1302 1907 2935 3022", "structure_Å": "C1 0.00 0.00 3.33; H2 -0.43 0.67 4.09; H3 0.18 -1.00 3.75; C4 1.97 0.49 3.93; O5 2.13 0.41 5.08; Si(l) -1.10 -0.14 1.83; Si(l) 1.96 0.84 2.12"}}, "doubts": ["Some of these results are doubtful; see the notes after them."], "notes_on_the_results": {"doubts": ["In rev-vdW-DF2 1 of 3 starts of CH2* didn't stay as they were. The lowest of those moved an atom of the surface by 1.6 Å, 0.48 eV above the given state.", "CO* moves an atom of the slab or the layer by 1.11 Å, so it doesn't simply lie on the face as that was cut."]}, "run_times": ["a search for a fragment's layers with the learned potential PET-MAD (132 atoms): 6,828 s on 16 vCPUs (AMD EPYC).", "anneals by molecular dynamics, and relaxations with a learned potential, and not DFT (120 atoms): 67 s on one shared H100.", "relaxations with a learned potential, and not DFT (120 atoms): 1 s on one shared H100.", "rev-vdW-DF2 relaxation of a slab in our DFT code, 5 runs (120 atoms): 104 to 351 s each on 16 vCPUs (AMD EPYC, Intel Xeon).", "rev-vdW-DF2 single point on a slab in our DFT code, with a search for lower electronic states, 4 runs (120 to 125 atoms): 62 to 448 s each on 16 vCPUs (AMD EPYC, Intel Xeon).", "a search for a fragment's poses with the learned potential PET-MAD (125 atoms): 1,121 s on 16 vCPUs (AMD EPYC).", "a search for a step's saddles with the learned potential PET-MAD (125 atoms): 2,223 s on 16 vCPUs (Intel Xeon).", "rev-vdW-DF2 search for a saddle and its ends in our DFT code, with the learned potential PET-MAD choosing the steps (125 atoms): 2,562 s on 16 vCPUs (Intel Xeon).", "r²SCAN+rVV10 single point on a slab in our DFT code, with a search for lower electronic states, 2 runs (120 to 125 atoms): 136 to 158 s each on 16 vCPUs (AMD EPYC).", "optB88-vdW single point on a slab in our DFT code, with a search for lower electronic states, 2 runs (120 to 125 atoms): 39 to 69 s each on 16 vCPUs (AMD EPYC, Intel Xeon).", "RPBE single point on a slab in our DFT code, with a search for lower electronic states, 2 runs (120 to 125 atoms): 42 to 44 s each on 16 vCPUs (AMD EPYC, Intel Xeon).", "rev-vdW-DF2 force constants of an adsorbate by finite differences in our DFT code (125 atoms): 1,180 s on 16 vCPUs (Intel Xeon)."]}